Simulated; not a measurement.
{"title": "On fluorinated β-Ga₂O₃(010), with 11.6 F per nm², one Ga atom takes 2 Br in exchange for the surface's halide", "sort": "ligand exchange", "process": "A model of a step in thermal atomic layer etching. Materials and reagents are varied systematically, so this pair needn't be a known or workable etch.", "surface": "fluorinated β-Ga₂O₃(010), with 11.6 F per nm². The reacting atom is one of the top Ga atoms, chosen for its bonds to F. It starts with 3 F and 2 O as neighbours, of which no F is terminal.", "notation": "Each energy is that of its equation's right side less the left, so it's negative where energy is released. What isn't in square brackets is a gas.", "series": [{"series": "On fluorides and fluorinated surfaces, a metal atom takes 2 Br in exchange for the surface's halide", "what_changes": "the surface", "here": "fluorinated β-Ga₂O₃(010), with 11.6 F per nm²"}, {"series": "On fluorinated β-Ga₂O₃(010), with 11.6 F per nm², one Ga atom takes 2 of an anionic ligand in exchange for the surface's halide", "what_changes": "the ligand", "here": "Br"}, {"series": "On fluorinated β-Ga₂O₃(010), with 11.6 F per nm², one Ga atom takes one Br after another", "what_changes": "their number", "here": 2}], "method": {"slab": "The slab was cut from the bulk crystal, with 6 planes, of which the lowest 2 are held. Some of the top layer's O were each exchanged for two F, at places that were sought with the learned potential PET-MAD and ranked in r²SCAN+rVV10. Its back has the same ending, which is held too. For this record DFT relaxed all but the 48 held atoms of the slab's 136 (Ga₄₈O₅₆F₃₂), in a periodic cell of 11.59 by 12.21 Å at 104° (1.37 nm²) that is 30 Å high.", "dft": "Plane-wave PAW DFT in our DFT code, with a cutoff of 570 eV (around which the plane waves fade out), the Γ point alone, Gaussian smearing of 0.02 eV and a dipole correction. Each gas is one molecule in a box, at the same cutoff. Structures were converged on r²SCAN+rVV10's own forces, to 0.03 eV/Å unless a doubt says otherwise, by our optimiser, in which a learned potential only chooses the next point. Each energy is then a single point with a search for lower electronic states, magnetic ones included. The values in HSE06-D3(BJ), rev-vdW-DF2, RPBE and ωB97M-V are such single points on r²SCAN+rVV10's structures, and not those methods' own minima or saddles. RPBE has no dispersion term, so can put a state that dispersion binds, as it does a large adsorbed molecule, far too high.", "search": "Each changed surface was searched with the potential PET-MAD-S 1.6, learned from r²SCAN without spin, with D3(BJ) added, in 144 to 624 relaxations from random starts, short hot dynamics, ligands placed anew and hops of anions. Only forms in which every ligand is whole and bonded to the reacting atom, and no other metal atom has moved by over 1.6 Å, were counted. Those counts include a deeper search, from new starts and with more moves of anions, for the surface with 2 Br on its Ga atom and 2 F fewer and the surface without its Ga atom and 3 F. The vacancy was also searched without the limit on moves. Molecules' shapes and spins were searched with the learned potential OrbMol-v2. DFT relaxed the lowest one or few of each, and its own lowest is given. A lower form may exist."}, "known_errors": ["This sort missed our check against the temperatures at which chlorosilanes and TiCl₄ begin to etch fluoride powders, which tests only an order. Over 17 cases, the energy of an atom's whole removal from one flat face in r²SCAN+rVV10 put 28 of 38 like pairs (74%) in the measured order, where the mark was 75% and chance gives 50%. Those cases rest on seven slabs, and no other ligand or sort of surface was tested.", "A search with twice the effort and another seed led DFT to a form of one of the changed surfaces over 0.1 eV lower in 11 of 46 repeated cases (by up to 1.33 eV). Those repeats were made without any deeper search. On halides, slabs with 1.5 to 2.1 times the atoms changed 12 cases' energies by 0.076 eV on average (2.1% of their mean size), and by at most 0.22. VASP, on the same structures and where it found the same total moments, changed 26 cases' energies by 0.035 eV on average (1.3% of their mean size), and by at most 0.18. A finer k-mesh changed 24 cases' energies by 0.007 eV on average (0.2% of their mean size), and by at most 0.08.", "With two or more ligands on the atom, one search alone can miss a far lower form. ", "Molecules and crystals passed our check of the changes between like cases, against measured or tabulated enthalpies, which include the vibrations that these energies lack. r²SCAN+rVV10's mean errors, with their shares of the enthalpies' mean size, were 0.17 eV (5%) for 19 sublimations of halides, 0.10 eV (9%) for 13 gaseous dimers and adducts, 0.31 eV (33%) for 9 gas reactions that each exchange two to four F for Cl (half of it from InF₃ alone) and 0.33 eV (35%) for 4 reactions that form gaseous acetylacetonates. In the first two groups its values mostly lie above the enthalpies. On r²SCAN+rVV10's structures the four shares were 4, 8, 50 and 52% in HSE06-D3(BJ); 11, 10, 39 and 46% in rev-vdW-DF2; 43, 42, 41 and 53% in RPBE; 4, 5, 35 and 24% in ωB97M-V.", "Energies are electronic ones, extrapolated to no smearing, with no zero-point, thermal or entropy terms and no spin–orbit coupling. They hold for this slab and coverage, and the slab's size wasn't varied for this case.", "These are differences between minima. No barrier was calculated, nor any decomposition of the ligands, and each gas is the one written molecule, though some would condense or form larger ones."], "values": [{"quantity": "energy to take up the last ligand from its acid", "definition": "[the surface with 1 Br on its Ga atom and 1 F fewer] + HBr → [the surface with 2 Br on its Ga atom and 2 F fewer] + HF", "eV": {"r²SCAN+rVV10": 0.0, "HSE06-D3(BJ)": -0.22, "rev-vdW-DF2": -0.05, "RPBE": 0.12, "ωB97M-V": -0.01}, "agreement": "The 4 methods with dispersion span 0.22 eV."}, {"quantity": "energy for the atom to leave with its ligands", "definition": "[the surface with 2 Br on its Ga atom and 2 F fewer] → [the surface without its Ga atom and 3 F] + GaFBr₂", "eV": {"r²SCAN+rVV10": 4.47, "HSE06-D3(BJ)": 4.13, "rev-vdW-DF2": 3.56, "RPBE": 1.43, "ωB97M-V": 4.4}, "agreement": "The 4 methods with dispersion agree on the sign, and span 0.91 eV, or 20% of r²SCAN+rVV10's value. RPBE, without dispersion, has the same sign as r²SCAN+rVV10."}, {"quantity": "energy for the atom to leave as its plain halide", "definition": "[the starting surface] → [the surface without its Ga atom and 3 F] + GaF₃", "eV": {"r²SCAN+rVV10": 4.97, "HSE06-D3(BJ)": 4.35, "rev-vdW-DF2": 3.98, "RPBE": 2.21, "ωB97M-V": 4.9}, "agreement": "The 4 methods with dispersion agree on the sign, and span 0.99 eV, or 20% of r²SCAN+rVV10's value. RPBE, without dispersion, has the same sign as r²SCAN+rVV10."}, {"quantity": "energy of the whole removal from this site", "definition": "[the starting surface] + 2 HBr → [the surface without its Ga atom and 3 F] + GaFBr₂ + 2 HF", "eV": {"r²SCAN+rVV10": 3.89, "HSE06-D3(BJ)": 3.12, "rev-vdW-DF2": 2.92, "RPBE": 1.16, "ωB97M-V": 3.81}, "agreement": "The 4 methods with dispersion agree on the sign, and span 0.97 eV, or 25% of r²SCAN+rVV10's value. RPBE, without dispersion, has the same sign as r²SCAN+rVV10."}, {"quantity": "energy of the vacancy's healing", "definition": "[the surface without its Ga atom and 3 F] → [the surface without its Ga atom and 3 F, with its other metal atoms free to change sites]", "eV": {"r²SCAN+rVV10": -1.22, "HSE06-D3(BJ)": -1.05, "rev-vdW-DF2": -0.94, "RPBE": -0.64, "ωB97M-V": -1.12}, "agreement": "The 4 methods with dispersion agree on the sign, and span 0.28 eV, or 23% of r²SCAN+rVV10's value. RPBE, without dispersion, has the same sign as r²SCAN+rVV10."}, {"quantity": "dimerisation energy of the product", "definition": "2 GaFBr₂ → (GaFBr₂)₂", "eV": {"r²SCAN+rVV10": -1.71, "HSE06-D3(BJ)": -1.55, "rev-vdW-DF2": -1.37, "RPBE": -0.95, "ωB97M-V": -1.64}, "agreement": "The 4 methods with dispersion agree on the sign, and span 0.34 eV, or 20% of r²SCAN+rVV10's value. RPBE, without dispersion, has the same sign as r²SCAN+rVV10."}, {"quantity": "energy to take up the last ligand from another reagent", "definition": "[the surface with 1 Br on its Ga atom and 1 F fewer] + SiBr₄ → [the surface with 2 Br on its Ga atom and 2 F fewer] + SiFBr₃", "eV": {"r²SCAN+rVV10": -0.54, "HSE06-D3(BJ)": -0.62, "rev-vdW-DF2": -0.53, "RPBE": -0.34, "ωB97M-V": -0.55}, "agreement": "The 4 methods with dispersion agree on the sign, and span 0.09 eV, or 17% of r²SCAN+rVV10's value. RPBE, without dispersion, has the same sign as r²SCAN+rVV10."}, {"quantity": "energy of the whole removal from this site by that reagent", "definition": "[the starting surface] + 2 SiBr₄ → [the surface without its Ga atom and 3 F] + GaFBr₂ + 2 SiFBr₃", "eV": {"r²SCAN+rVV10": 2.79, "HSE06-D3(BJ)": 2.31, "rev-vdW-DF2": 1.96, "RPBE": 0.24, "ωB97M-V": 2.74}, "agreement": "The 4 methods with dispersion agree on the sign, and span 0.83 eV, or 30% of r²SCAN+rVV10's value. RPBE, without dispersion, has the same sign as r²SCAN+rVV10."}], "notes": ["In the search for the surface with 2 Br on its Ga atom and 2 F fewer, the learned potential met a form 0.45 eV below its own lowest, in which a ligand was no longer bonded to the reacting atom, and which DFT didn't calculate. That form was passed over, so the state may be metastable.", "The energies of leaving and removal are to the vacancy at the atom's own site. Adding the energy of healing gives them once its neighbours have moved."], "states": {"about": "All of these are r²SCAN+rVV10's, unless a key names another method. An atom's number is its place in the cell, and a bonded neighbour is any atom within about 1.3 times the sum of the covalent radii. A slab's gap and edges are those of the whole thin slab at its k-points, surface states and underside included, so they aren't the material's own. Where a molecule has no bound empty level, its LUMO is a state of its box. The dipole is the whole cell's, and is positive where its positive end is on top. Numbers differ from state to state. Positions are those of the reacting atom, its ligands and their bonded neighbours, or of the atoms around a vacancy, with the vacuum along +z.", "each": [{"state": "the starting surface", "formula": "Ga₄₈O₅₆F₃₂", "bonded_neighbours_Å": {"Ga125": "O102 1.85, O116 1.87, F109 1.93, F131 1.94, F129 1.98"}, "bonds_that_tie_it_to_the_surface_Å": {"Ga125": [1.85, 1.87, 1.93, 1.94, 1.98]}, "bader_charges_e": {"Ga125": 2.11}, "gap_eV": {"r²SCAN+rVV10": 3.34, "HSE06-D3(BJ)": 4.58}, "band_edges_from_the_vacuum_eV": {"r²SCAN+rVV10": {"highest_filled": -8.92, "lowest_empty": -5.59}, "HSE06-D3(BJ)": {"highest_filled": -9.83, "lowest_empty": -5.24}}, "dipole_e_Å": 0.0, "positions_Å": "O102 4.33 -0.01 13.62; F109 5.69 2.14 14.81; O116 2.88 2.11 14.84; Ga125 4.26 0.91 15.23; F129 5.79 0.00 16.08; F131 2.89 0.00 16.27"}, {"state": "the surface with 1 Br on its Ga atom and 1 F fewer", "formula": "Ga₄₈O₅₆BrF₃₁", "other_starts_relaxed_by_dft_lie_higher_by_eV": [0.17], "bonded_neighbours_Å": {"Ga125": "O116 1.84, O102 1.86, F109 1.97, F131 1.98, Br136 2.48"}, "bonds_that_tie_it_to_the_surface_Å": {"Ga125": [1.84, 1.86, 1.97, 1.98]}, "ligands'_bonds_to_metal_atoms_Å": ["Br: Br136–Ga125 2.48, Br136–Ga126 2.48"], "rise_from_its_starting_place_Å": 0.04, "bader_charges_e": {"Ga125": 1.96, "Br136": -0.41}, "gap_eV": {"r²SCAN+rVV10": 3.38, "HSE06-D3(BJ)": 4.62}, "dipole_e_Å": 0.08}, {"state": "the surface with 2 Br on its Ga atom and 2 F fewer", "formula": "Ga₄₈O₅₆Br₂F₃₀", "other_starts_relaxed_by_dft_lie_higher_by_eV": [0.29, 0.29, 0.3], "bonded_neighbours_Å": {"Ga124": "O115 1.85, O102 1.87, F109 1.94, Br136 2.52, Br135 2.60"}, "bonds_that_tie_it_to_the_surface_Å": {"Ga124": [1.85, 1.87, 1.94]}, "ligands'_bonds_to_metal_atoms_Å": ["Br: Br135–Ga124 2.60, Br135–Ga126 2.39", "Br: Br136–Ga124 2.52, Br136–Ga125 2.42"], "rise_from_its_starting_place_Å": 0.07, "bader_charges_e": {"Ga124": 1.85, "Br135": -0.44, "Br136": -0.42, "sum over the ligands": -0.86}, "gap_eV": {"r²SCAN+rVV10": 3.01, "HSE06-D3(BJ)": 3.98}, "band_edges_from_the_vacuum_eV": {"r²SCAN+rVV10": {"highest_filled": -8.35, "lowest_empty": -5.33}, "HSE06-D3(BJ)": {"highest_filled": -8.97, "lowest_empty": -4.99}}, "dipole_e_Å": 0.14, "positions_Å": "O102 4.33 0.03 13.70; F109 5.68 2.15 14.79; O115 2.83 2.12 14.85; Ga124 4.22 0.98 15.30; Ga125 7.45 -0.95 15.26; Ga126 1.45 -0.95 15.25; Br135 2.58 0.05 17.10; Br136 5.95 0.05 16.88"}, {"state": "HBr", "formula": "HBr", "bonded_neighbours_Å": {"H1": "Br2 1.42"}, "bader_charges_e": {"H1": 0.13, "Br2": -0.13}}, {"state": "HF", "formula": "HF", "bonded_neighbours_Å": {"H1": "F2 0.92"}, "bader_charges_e": {"H1": 0.72, "F2": -0.72}}, {"state": "the surface without its Ga atom and 3 F", "formula": "Ga₄₇O₅₆F₂₉", "other_starts_relaxed_by_dft_lie_higher_by_eV": [0.31], "bonded_neighbours_Å": {"Ga125": "F129 1.74, O103 1.90, O102 1.94, O115 1.96, O113 2.07", "O115": "Ga117 1.78, Ga99 1.89, Ga125 1.96", "O102": "Ga81 1.84, Ga98 1.87, Ga125 1.94", "Ga117": "F131 1.72, F110 1.94, O115 1.78, O90 1.88", "F129": "Ga125 1.74", "F127": "Ga124 1.72", "Ga97": "O112 1.91, O101 1.92, O85 1.93, O105 2.07, O73 2.13, F110 1.94", "Ga124": "F127 1.72, F109 1.87, O114 1.83, O101 1.87"}, "gap_eV": {"r²SCAN+rVV10": 3.19, "HSE06-D3(BJ)": 4.46}, "dipole_e_Å": -0.48, "positions_Å": "Ga97 4.27 13.74 13.60; O102 1.35 11.76 13.66; O115 -0.17 13.72 14.86; Ga117 1.11 14.94 15.05; Ga124 4.48 10.82 15.21; Ga125 -0.06 11.77 14.98; F127 4.19 11.77 16.62; F129 -0.16 11.69 16.72"}, {"state": "GaFBr₂", "formula": "GaBr₂F", "bonded_neighbours_Å": {"Ga1": "F2 1.73, Br4 2.23, Br3 2.23"}, "bader_charges_e": {"Ga1": 1.6, "F2": -0.7, "Br3": -0.45, "Br4": -0.45}, "homo_lumo_gap_eV": {"r²SCAN+rVV10": 5.08, "HSE06-D3(BJ)": 5.91}, "positions_Å": "Ga1 8.15 7.66 7.90; F2 8.40 9.36 7.74; Br3 6.86 6.66 6.38; Br4 9.14 6.63 9.62"}, {"state": "GaF₃", "formula": "GaF₃", "bonded_neighbours_Å": {"Ga1": "F4 1.72, F2 1.72, F3 1.72"}, "bader_charges_e": {"Ga1": 2.07, "F4": -0.69}}, {"state": "the surface without its Ga atom and 3 F, with its other metal atoms free to change sites", "formula": "Ga₄₇O₅₆F₂₉", "other_starts_relaxed_by_dft_lie_higher_by_eV": [0.27, 0.5], "bonded_neighbours_Å": {"Ga124": "O112 1.88, O114 1.89, O102 1.91, O103 1.95, F127 1.94", "O114": "Ga116 1.81, Ga124 1.89, Ga99 1.94", "O102": "Ga81 1.82, Ga98 1.89, Ga124 1.91", "Ga116": "F130 1.72, F126 1.92, O114 1.81, O90 1.85", "F127": "Ga125 1.87, Ga124 1.94", "Ga97": "O85 1.89, O111 1.89, O101 1.93, O105 2.02, O73 2.20, F126 1.94", "Ga98": "O86 1.87, O112 1.88, O102 1.89, O107 1.96, O74 1.98", "Ga125": "F128 1.86, F127 1.87, F110 1.90, F109 1.90, O103 2.02, O104 2.03"}, "gap_eV": {"r²SCAN+rVV10": 3.37, "HSE06-D3(BJ)": 4.61}, "dipole_e_Å": -0.31}, {"state": "(GaFBr₂)₂", "formula": "Ga₂Br₄F₂", "bonded_neighbours_Å": {"Ga1": "F6 1.91, F2 1.91, Br4 2.24, Br3 2.24", "Ga5": "F2 1.91, F6 1.91, Br8 2.24, Br7 2.24"}, "bader_charges_e": {"Ga1": 1.67, "Ga5": 1.67, "F6": -0.75, "Br8": -0.46}}, {"state": "SiBr₄", "formula": "SiBr₄", "bonded_neighbours_Å": {"Si1": "Br4 2.19, Br3 2.19, Br5 2.19, Br2 2.19"}, "bader_charges_e": {"Si1": 2.72, "Br5": -0.68}}, {"state": "SiFBr₃", "formula": "SiBr₃F", "bonded_neighbours_Å": {"Si1": "F2 1.58, Br3 2.18, Br4 2.18, Br5 2.18"}, "bader_charges_e": {"Si1": 2.94, "F2": -0.86, "Br5": -0.69}}]}, "run_times": ["r²SCAN+rVV10 relaxation in our DFT code, with the learned potential PET-MAD choosing the steps, 13 runs (132 to 136 atoms): 33 to 250 s each on 16 vCPUs (AMD EPYC, Intel Xeon).", "r²SCAN+rVV10 single point in our DFT code, with a search for lower electronic states, 13 runs (132 to 136 atoms): 56 to 165 s each on 16 vCPUs (AMD EPYC, Intel Xeon).", "search for low forms with the learned potential PET-MAD and D3(BJ), 5 runs (132 to 136 atoms): 1,212 to 3,575 s each on 16 vCPUs (AMD EPYC, Intel Xeon).", "search for low forms with the learned potential PET-MAD and D3(BJ), 3 runs (132 to 136 atoms): 1,759 to 1,982 s each on 32 vCPUs (AMD EPYC, Intel Xeon).", "rev-vdW-DF2 single point in our DFT code, with a search for lower electronic states, 5 runs (132 to 136 atoms): 44 to 93 s each on 16 vCPUs (AMD EPYC).", "RPBE single point in our DFT code, with a search for lower electronic states, 5 runs (132 to 136 atoms): 32 to 121 s each on 16 vCPUs (AMD EPYC, Intel Xeon).", "HSE06-D3(BJ) single point in our DFT code, with a search for lower electronic states, 4 runs (132 to 136 atoms): 14 to 20 s each on one H200.", "ωB97M-V single point in our DFT code, with a search for lower electronic states, 4 runs (132 to 136 atoms): 28 to 46 s each on one H200.", "HSE06-D3(BJ) single point in our DFT code, with a search for lower electronic states (136 atoms): 675 s on 16 vCPUs (AMD EPYC 9755).", "ωB97M-V single point in our DFT code, with a search for lower electronic states (136 atoms): 1,279 s on 16 vCPUs (AMD EPYC).", "search for a molecule's low forms with the learned potential OrbMol-v2, 7 runs (2 to 7 atoms): 9 to 21 s each on 8 vCPUs (AMD EPYC, Intel Xeon).", "r²SCAN+rVV10 relaxation of a molecule in our DFT code, with the learned potential OrbMol-v2 choosing the steps, 7 runs (2 to 8 atoms): 12 to 38 s each on 16 vCPUs (AMD EPYC).", "r²SCAN+rVV10 single point of a molecule in our DFT code, with a search for lower electronic states, 6 runs (2 to 5 atoms): 29 to 72 s each on 8 vCPUs (AMD EPYC, AMD EPYC 9755).", "rev-vdW-DF2 single point of a molecule in our DFT code, with a search for lower electronic states, 6 runs (2 to 5 atoms): 18 to 44 s each on 8 vCPUs (AMD EPYC, AMD EPYC 9755).", "RPBE single point of a molecule in our DFT code, with a search for lower electronic states, 6 runs (2 to 5 atoms): 9 to 24 s each on 8 vCPUs (AMD EPYC, AMD EPYC 9755).", "HSE06-D3(BJ) single point of a molecule in our DFT code, with a search for lower electronic states, 3 runs (2 to 4 atoms): 19 to 23 s each on 8 vCPUs (AMD EPYC).", "ωB97M-V single point of a molecule in our DFT code, with a search for lower electronic states, 3 runs (2 to 4 atoms): 59 to 66 s each on 8 vCPUs (AMD EPYC).", "HSE06-D3(BJ) single point of a molecule in our DFT code, with a search for lower electronic states, 2 runs (4 to 8 atoms): 27 to 53 s each on 16 vCPUs (Intel Xeon).", "ωB97M-V single point of a molecule in our DFT code, with a search for lower electronic states, 2 runs (4 to 8 atoms): 68 to 107 s each on 16 vCPUs (AMD EPYC, Intel Xeon).", "r²SCAN+rVV10 single point of a molecule in our DFT code, with a search for lower electronic states (8 atoms): 37 s on 16 vCPUs (AMD EPYC).", "rev-vdW-DF2 single point of a molecule in our DFT code, with a search for lower electronic states (8 atoms): 32 s on 16 vCPUs (AMD EPYC).", "RPBE single point of a molecule in our DFT code, with a search for lower electronic states (8 atoms): 15 s on 16 vCPUs (AMD EPYC).", "HSE06-D3(BJ) single point of a molecule in our DFT code, with a search for lower electronic states, 2 runs (5 atoms): 11 s each on one H200.", "ωB97M-V single point of a molecule in our DFT code, with a search for lower electronic states (5 atoms): 17 s on one H100.", "ωB97M-V single point of a molecule in our DFT code, with a search for lower electronic states (5 atoms): 17 s on one H200."]}